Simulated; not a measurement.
{"formula": "Cs2WCl6", "space_group": "Fm-3m", "property": "band gap", "method": {"name": "HSE06, without phonons or spin–orbit coupling", "program": "dft", "known_error": "In our one test on a magnet of a 4d or 5d metal HSE06's gap was about 2 eV wider than the measured one, and in 44 magnetic insulators of 3d metals it missed by 0.7 eV on average."}, "notes": ["Those differ slightly, which adds to the error of any difference between the runs, and can by itself fail a check.", "Whether the gap is direct is judged in the zone of the magnetic cell, which is twice as large as the crystal's primitive cell and folds its bands.", "Spin–orbit coupling, which is left out, may change this gap.", "An atomic sphere holds only a third to three quarters of a 4d or 5d ion's spin.", "The remaining notes are on the crystal's structure and ground state.", "The magnetic orders were compared without spin–orbit coupling, which is strong on W, and can change which is lowest.", "r²SCAN+U+rVV10 can choose the wrong magnetic order, or give one to a crystal that really has none."], "caution": "The crystal's structure or ground state is in some doubt; see the notes after the results.", "structure": {"cell": {"a": 10.206}, "sites": [["Cs", "8c", 0.25, 0.25, 0.25], ["W", "4a", 0, 0, 0], ["Cl", "24e", 0.2354, 0, 0]], "relaxed_in": "r²SCAN+U+rVV10 (U = 3 eV on W)", "starting_structure": "a measured one from the Crystallography Open Database"}, "values": {"band_gap_eV": 1.43, "gap_type": "indirect", "least_direct_gap_eV": 1.5, "band_gap_with_spin_orbit_eV": null, "sizes_of_the_largest_moments_within_atomic_spheres_μB": {"W": 1.23}}, "ground_state": {"method": "r²SCAN+U+rVV10", "program": "dft", "energy_above_hull_meV_per_atom": 0, "band_gap_eV": 1.72, "band_gap_with_spin_orbit_eV": 1.73, "magnetic_order": "antiferromagnetic"}, "notes_on_the_results": {"notes": ["HSE06 with spin–orbit coupling isn't set up here for magnets. The change that the coupling makes in r²SCAN+U+rVV10 would leave a gap of 1.44 eV, but what it does to this partly filled shell there needn't hold in HSE06.", "The remaining notes are on the crystal's structure and ground state.", "The spins lie 7.2 Å or more apart and hardly couple, so they would be paramagnetic at all but the lowest temperatures.", "The gap in r²SCAN+U+rVV10 may be too narrow, but a U on Mo or W can also open a gap in a crystal that is really a metal."]}, "run_times": {"this_property": ["HSE06 single point with band energies (18 atoms, 15 k-points, bands at 5 k-points, spin-polarised): 57 s on 16 vCPUs (AMD EPYC).", "PBEsol+U single point, 2 runs (18 atoms, 4 k-points, spin-polarised): 9 to 11 s each on 4 vCPUs (AMD EPYC).", "PBEsol+U search for the lowest filling of the orbitals (18 atoms, 4 k-points, spin-polarised, light settings): 45 s on 4 vCPUs (AMD EPYC).", "HSE06 single point with band energies (18 atoms, 15 k-points, bands at 5 k-points, spin-polarised): 6.0 min on 16 vCPUs (AMD EPYC).", "Together these used 1.9 vCPU-hours."]}}